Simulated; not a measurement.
{"formula": "HoZn2", "space_group": "Imma", "property": "plasma frequency and Fermi velocity", "method": {"name": "r²SCAN", "program": "Our DFT code and BoltzTraP2 26.3.1", "known_error": "In our tests on 28 metals, its plasma frequencies missed the measured ones by 13% in the median and were mostly too high, most of all in the magnets Fe and FeSn, at 1.7 and 2.6 times the measured."}, "notes": ["BoltzTraP2 interpolated the bands from 712 irreducible k-points. The sums over the Fermi surface are at 300 K, without spin–orbit coupling. The plasma frequency is Drude's, unscreened. All electrons are taken to have one mean free path λ, which isn't calculated. Correlations that make electrons heavier are left out.", "The remaining notes are on the crystal's structure and ground state.", "Ho is calculated as trivalent, with its 4f electrons held in the core, so their moment and levels are left out. Its PAW file is pslibrary's, regenerated with an added f projector that was set by agreement with VASP."], "caution": "The crystal's structure or ground state is in some doubt; see the notes after the results.", "structure": {"cell": {"a": 4.405, "b": 7.006, "c": 7.492}, "sites": [["Ho", "4e", 0, 0.25, 0.0281], ["Zn", "8h", 0, 0.0424, 0.666]], "relaxed_in": "r²SCAN", "starting_structure": "a measured one from the Crystallography Open Database"}, "values": {"plasma_frequency_eV": 4.26, "rms_fermi_velocity_1e5_m_per_s": 5.22, "resistivity_times_mean_free_path_1e-16_ohm_m2": 15.0, "lowest_plasma_frequency_eV": 3.73, "highest_plasma_frequency_eV": 4.92, "resistivity_times_mean_free_path_along_best_axis_1e-16_ohm_m2": 12.7, "resistivity_times_mean_free_path_along_worst_axis_1e-16_ohm_m2": 18.6}, "ground_state": {"method": "r²SCAN", "program": "our DFT code", "energy_above_hull_meV_per_atom": 0, "magnetic_order_without_4f_moments": "none"}, "notes_on_the_results": {"notes": ["The plasma frequency is 4.92 eV along a, 4.05 along b and 3.73 along c, with a root mean square of 4.26.", "The resistivity times λ is 12.7 × 10⁻¹⁶ Ω m² along a, 14.9 along b and 18.6 along c, with a harmonic mean of 15.0.", "The remaining notes are on the crystal's structure and ground state.", "Only estimates put some other structures of this formula higher, so one may still be lower. They rest partly on a stored DFT result in VASP's r²SCAN, shifted by a fit to the scale of our DFT code's r²SCAN, and partly on structures that a learned potential relaxed, and DFT didn't."]}, "run_times": {"this_property": ["Our DFT code, r²SCAN single point with band energies (6 atoms, 384 k-points, bands at 120 k-points): 9 s on 4 vCPUs (AMD EPYC).", "Our DFT code, r²SCAN single point with band energies, 4 runs (6 atoms, 384 k-points): from 5 s to 40 s (both of those: bands at 320 k-points) on 16 vCPUs, summing to 63 s.", "BoltzTraP2, band interpolation and Boltzmann transport, 3 runs (6 atoms, 5 bands): from 5 s (120 irreducible k-points) to 8 s (712 irreducible k-points) on 4 vCPUs (Intel Xeon), summing to 19 s.", "Together these used 19 vCPU-minutes."]}}